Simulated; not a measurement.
{"formula": "BaSrDyNbO6", "space_group": "P-1", "property": "relaxed structure and formation energy", "method": {"name": "r²SCAN", "program": "our DFT code", "known_error": "On compounds of trivalent lanthanides with 4f in the core in our tests, it missed measured volumes by 1.5% and five formation enthalpies by 0.1 eV per atom on average. Its competing phases and elements may have used any of our builds. Put on one zero, their energies agreed within 0.13 meV per atom in nine of ten, but about one magnetic run in fifty ended in another state."}, "notes": ["A learned potential took the relaxation's first steps, and DFT finished it. No distortion of lower symmetry was looked for, except any that an order of spins or orbitals brings, so the crystal may be unstable against one.", "The hull is built from a list of measured and predicted phases of these elements, in the same method. Most of those were relaxed by a learned potential and then loosely by DFT, which in a few left the potential's cell as it was.", "A label such as Dy1 counts that element's sites, in the structure's order.", "Dy is calculated as trivalent, with its 4f electrons held in the core, so their moment and levels are left out. Its PAW file is pslibrary's, regenerated with an added f projector that was set by agreement with VASP.", "Holding 4f in the core leaves false steps in formation energy from one lanthanide to the next. In our tests against measurement, and relative to La₂O₃, the sesquioxides in plain r²SCAN are bound too weakly by 0.4 eV for each Pr, 0.25 for Nd and 0.1 for Sm, and too strongly by up to 0.1 for Tb to Er and 0.2 for Tm. Gd's and Lu's, with 4f in the valence, are 0.15 and 0.2 too weak on that scale. The steps are smaller in alloys. The energy above the hull mostly cancels these steps. A frozen 4f shell overstates the lanthanides' contraction. In our r²SCAN tests against measured cells, insulators' volumes were typically 2% too large with Pr or Nd and 1 to 2% too small with Dy to Tm, against 0.5% too large with Y, La or Lu.", "The gap in r²SCAN is usually too narrow, but the 4f levels that are left out, above all Pr's and Tb's, can really lie inside a wide gap, and make the real one narrower still."], "structure": {"cell": {"a": 5.917, "b": 5.917, "c": 8.355, "alpha": 89.8, "beta": 89.9, "gamma": 89.61}, "sites": [["Ba", "2i", 0.005, 0.5112, 0.2501], ["Sr", "2i", 0.5015, 0.0179, 0.2495], ["Dy", "1a", 0, 0, 0], ["Dy", "1h", 0.5, 0.5, 0.5], ["Nb", "1b", 0, 0, 0.5], ["Nb", "1e", 0.5, 0.5, 0], ["O", "2i", 0.0634, 0.978, 0.7351], ["O", "2i", 0.2117, 0.2595, 0.4849], ["O", "2i", 0.2386, 0.2905, 0.0119], ["O", "2i", 0.2621, 0.7925, 0.4564], ["O", "2i", 0.2964, 0.7662, 0.0426], ["O", "2i", 0.4535, 0.5431, 0.7648]], "relaxed_in": "r²SCAN", "before_relaxation": {"source": "a calculated one from the Alexandria database", "space_group": "P-1", "cell": {"a": 5.977, "b": 5.984, "c": 8.448, "alpha": 89.78, "beta": 89.84, "gamma": 89.73}, "sites": [["Ba", "2i", 0.005, 0.5141, 0.2501], ["Sr", "2i", 0.4993, 0.0215, 0.2494], ["Dy", "1a", 0, 0, 0], ["Dy", "1h", 0.5, 0.5, 0.5], ["Nb", "1b", 0, 0, 0.5], ["Nb", "1e", 0.5, 0.5, 0], ["O", "2i", 0.068, 0.9829, 0.736], ["O", "2i", 0.2124, 0.2609, 0.4805], ["O", "2i", 0.2362, 0.2907, 0.0155], ["O", "2i", 0.2634, 0.7918, 0.4556], ["O", "2i", 0.2971, 0.7687, 0.0433], ["O", "2i", 0.4504, 0.5419, 0.7639]]}}, "values": {"formation_energy_eV_per_atom": -3.387, "energy_above_hull_meV_per_atom": 13, "band_gap_eV": 3.72, "gap_is_direct": false, "least_direct_gap_eV": 3.74, "density_g_per_cm3": 6.54, "volume_Å3_per_atom": 14.63, "magnetic_order_without_4f_moments": "none", "dimensions_of_bonding": 3, "is_polar": false, "nearest_neighbours_Å": {"Nb–O": 1.99, "Dy–O": 2.23, "Sr–O": 2.58, "Ba–O": 2.74}, "neighbours": {"Ba": "10 O at 2.74 to 3.22 Å [2 more O at 3.43 to 3.46 Å]", "Sr": "12 O (4 at 2.58 to 2.62 and 8 at 2.97 to 3.34 Å) [distorted SrO₁₂ cuboctahedron]", "Dy1 and Dy2": "6 O at 2.23 to 2.25 Å [DyO₆ octahedron]", "Nb1 and Nb2": "6 O at 1.99 to 2.01 Å [NbO₆ octahedron]", "O1": "1 Nb at 2.00 Å, 1 Dy at 2.25 Å, 1 Sr at 2.58 Å and 2 Ba at 2.93 and 3.05 Å", "O2 and O3": "1 Nb at 1.99 Å, 1 Dy at 2.23 Å, 2 Ba at 2.74 to 2.89 Å and 2 Sr at 2.97 to 3.23 Å", "O4 and O5": "1 Nb at 2.01 Å, 1 Dy at 2.25 Å, 2 Sr (1 at 2.59 to 2.60 and 1 at 3.00 to 3.05 Å) and 1 Ba at 2.85 to 2.87 Å", "O6": "1 Nb at 2.00 Å, 1 Dy at 2.24 Å, 2 Sr at 2.62 and 3.33 Å and 2 Ba at 2.74 and 3.22 Å"}, "shortest_distances_of_other_pairs_Å": {"Sr–Nb": 3.53, "Sr–Dy": 3.54, "Ba–Dy": 3.56, "Ba–Nb": 3.57}, "lowest_mixture_of_other_formulas": [{"formula": "Ba2DyNbO6", "space_group": "Fm-3m", "share_of_atoms": 0.5, "formation_energy_eV_per_atom": -3.404, "structure_is_from": "the Materials Project"}, {"formula": "Sr2DyNbO6", "space_group": "P2_1/c", "share_of_atoms": 0.5, "formation_energy_eV_per_atom": -3.397, "structure_is_by_analogy": true}], "energy_above_that_mixture_meV_per_atom": 13}, "notes_on_the_results": {"notes": ["Through its 10 O, Ba shares faces with 3 Sr, 2 Dy and 2 Nb, edges with 2 Ba, 1 Sr, 2 Dy and 2 Nb, and corners with 4 Ba and 6 Sr. Through its 12 O, Sr shares faces with 3 Ba, 2 Sr, 4 Dy and 4 Nb, an edge with 1 Ba, and corners with 6 Ba and 4 Sr. Through its 6 O, each Dy shares faces with 2 Ba and 4 Sr, edges with 2 Ba, and corners with 6 Nb. Through its 6 O, each Nb shares faces with 2 Ba and 4 Sr, edges with 2 Ba, and corners with 6 Dy.", "The formation energy is relative to bcc Ba, fcc Sr (ferromagnetic in r²SCAN, unlike the real metal; the moments lower that metal by about 8 meV per Sr atom), hcp Dy (taken without spin, though weak 5d moments would lower that metal by about 20 meV per atom in r²SCAN with 4f frozen), bcc Nb and O₂ molecules.", "Another structure of this formula, one from the Materials Project in space group P222, lies 1 meV per atom above the crystal, which counts as a tie, and has nearly the same volume.", "No moments survive from a start with parallel spins.", "The band gap is indirect, from a point near k = (0.35, −0.33, 0.01) to Γ. The least direct gap lies at Γ. Here k is in the reciprocal axes of the conventional cell."]}, "run_times": {"relaxation_and_ground_state": ["The learned potential PET-OMat, first guess at the structure, which DFT may not use (20 atoms): 13 s on 4 vCPUs (AMD EPYC).", "Our DFT code, r²SCAN single point (20 atoms, 36 k-points, spin-polarised): 33 s on 16 vCPUs (Intel Xeon).", "Our DFT code, r²SCAN relaxation, 2 runs (20 atoms): 20 s (36 k-points, 8 steps) and 33 s (150 k-points, 2 steps) on 16 vCPUs (Intel Xeon).", "Our DFT code, r²SCAN single point with band energies, 2 runs (20 atoms, 36 k-points): 18 s (bands at 59 k-points) and 25 s (bands at 131 k-points) on 16 vCPUs (Intel Xeon).", "Together these used 35 vCPU-minutes."]}}